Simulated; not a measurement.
{"formula": "FeIn(BO3)2", "space_group": "R-3", "property": "lattice thermal conductivity", "of": {"temperature_K": 300}, "method": {"name": "the phonons' Boltzmann equation with three-phonon, four-phonon and isotope scattering but none by spins, and wave-like tunnelling between branches, on forces from r²SCAN+U", "program": "The DFT code, phono3py 4.13 and FourPhonon 1.3, with our own scripts for the force constants", "known_error": "In our test of r²SCAN near 300 K on 44 crystals that are bonded in three dimensions, it lay typically 13% above single crystals' measured values and 50% above polycrystals', and one in ten was off by a factor of 2. None of those was a metal or a magnet, or held hydrogen."}, "notes": ["The conductivity is a mean over directions, for the perfect lattice as it is at 0 K, whether or not that survives to this temperature.", "The force constants were fitted to the forces in 70 randomly displaced supercells, with Born charges found by perturbation theory with PBEsol+U, on the crystal as relaxed in that, with a U of 3.5 eV on Fe.", "The strongest bonds set the cubic forces' share, which says little of a loosely held atom.", "The carriers' medians are weighted by the heat that each mode carries, and that of the free path needn't be the product of the other two. These medians follow whichever modes still carry the heat, so more scattering can raise them.", "Branches are counted from the lowest at each wavevector.", "The phonons' mesh has 1,089 wavevectors, and a listed mode's share of the heat is that of all its equivalent wavevectors together. The modes nearest Γ also stand for the longer waves that the mesh misses, so their shares, and those of the lowest frequencies, depend on the mesh.", "Tunnelling between branches is in the conductivity, and is left out of the shares of the heat and of the medians.", "The crystal is taken as perfectly ordered, and any mixing of its elements on one kind of site, as in a solid solution, would usually lower the conductivity, and greatly if their masses differ widely.", "The heat capacity and the diffusivity too are the vibrations' alone.", "Wavevectors q are in the reciprocal axes of the conventional cell.", "The remaining notes are on the crystal's structure and ground state.", "In our tests on oxides, the gap in r²SCAN with a U missed measured ones by 0.5 eV on average, and was about as often too wide as too narrow.", "r²SCAN+U can choose the wrong magnetic order, or give one to a crystal that really has none."], "structure": {"cell": {"a": 4.74, "c": 15.019}, "sites": [["Fe", "3a", 0, 0, 0], ["In", "3b", 0, 0, 0.5], ["B", "6c", 0, 0, 0.2541], ["O", "18f", 0.0162, 0.2981, 0.7468]], "relaxed_in": "r²SCAN+U (U = 2.5 eV on Fe)", "starting_structure": "a calculated one, made by putting other elements into a structure from the Materials Project or the Crystallography Open Database and relaxing it with the learned potential PET-OMat"}, "values": {"conductivity_W_per_m_K": 14, "conductivity_by_axis_W_per_m_K": {"a": 15, "b": 15, "c": 13}, "isotopically_pure_conductivity_W_per_m_K": 14, "conductivity_in_100_nm_grains_W_per_m_K": 8.1, "conductivity_by_axis_within_one_100_nm_grain_W_per_m_K": {"a": 9.0, "b": 9.0, "c": 6.3}, "frequency_below_which_heat_is_carried_in_100_nm_grains_cm-1": {"50%": 114, "90%": 270}, "percent_of_heat_by_the_lowest_three_branches_in_100_nm_grains": 68, "lattice_thermal_diffusivity_mm2_per_s": 5.3, "isochoric_heat_capacity_MJ_per_m3_K": 2.68, "heat_carriers": {"median_free_path_nm": 61, "median_speed_km_per_s": 3.8, "median_lifetime_ps": 13, "percent_of_heat_capacity_that_carries_half_the_heat": 0.86}, "frequency_below_which_heat_is_carried_cm-1": {"50%": 82, "90%": 217}, "percent_of_heat_by_frequency_cm-1": {"0 to 50": 25, "50 to 100": 34, "100 to 150": 21, "150 to 200": 6, "200 to 250": 7, "250 to 300": 3, "over 300": 4}, "percent_of_heat_by_branch": {"1": 27, "2": 28, "3": 27, "4": 4, "5": 4, "6": 3, "7 to 30": 9}, "modes_that_carry_the_most_heat": [{"branch": 3, "at": "q = (0, 0, 1/3)", "equivalent_wavevectors": 2, "frequency_cm-1": 50, "speed_km_per_s": 6.6, "lifetime_ps": 120, "percent_of_heat": 5.8}, {"branch": 2, "at": "q = (1/11, 0, 0)", "equivalent_wavevectors": 6, "frequency_cm-1": 35, "speed_km_per_s": 4.8, "lifetime_ps": 84, "percent_of_heat": 5.7}, {"branch": 3, "at": "q = (1/11, 0, 0)", "equivalent_wavevectors": 6, "frequency_cm-1": 64, "speed_km_per_s": 8.4, "lifetime_ps": 26, "percent_of_heat": 5.3}, {"branch": 2, "at": "q = (1/11, 0, 1/3)", "equivalent_wavevectors": 6, "frequency_cm-1": 41, "speed_km_per_s": 3.9, "lifetime_ps": 100, "percent_of_heat": 4.0}, {"branch": 1, "at": "q = (0, 1/11, 1/3)", "equivalent_wavevectors": 6, "frequency_cm-1": 43, "speed_km_per_s": 4.0, "lifetime_ps": 68, "percent_of_heat": 2.9}, {"branch": 3, "at": "q = (0, 1/11, 1/3)", "equivalent_wavevectors": 6, "frequency_cm-1": 75, "speed_km_per_s": 7.1, "lifetime_ps": 21, "percent_of_heat": 2.8}, {"branch": 1, "at": "q = (1/11, 0, 1/3)", "equivalent_wavevectors": 6, "frequency_cm-1": 40, "speed_km_per_s": 3.8, "lifetime_ps": 66, "percent_of_heat": 2.5}, {"branch": 1, "at": "q = (1/11, 0, 0)", "equivalent_wavevectors": 6, "frequency_cm-1": 29, "speed_km_per_s": 4.0, "lifetime_ps": 45, "percent_of_heat": 2.1}], "heat_capacity_weighted_anharmonic_linewidth_percent_of_frequency": 1.1, "cubic_forces_at_classical_thermal_displacements_percent_of_harmonic": 13, "four_phonon_percent_of_heat_carrying_phonons_scattering": 3, "tunnelling_percent_of_conductivity": 2}, "ground_state": {"method": "r²SCAN+U", "program": "dft", "energy_above_hull_meV_per_atom": 3, "magnetic_order": "antiferromagnetic"}, "notes_on_the_results": {"notes": ["The forces are those of the antiferromagnetic state that was calculated, at 0 K. Its spins then have less symmetry than the crystal, so the fit averages the force constants over their domains, and misses the harmonic forces by 0.7%. Heat that the spins carry is left out, and so is their scattering of phonons. That scattering would lower the lattice's part, above all where the spins are disordered. In our test at 300 K, MnF₂, MnO and MnTe, and NiO and Fe₂O₃ with a U, came out at 0.7 to 1.4 times their measured conductivities, but Cr₂O₃ at 3.4 times.", "The conductivity would be 3% higher without four-phonon scattering, and 1% higher in the relaxation-time approximation.", "Our own correction for the longest sound waves, which phono3py's mesh samples poorly, gives 15% of the conductivity.", "The grains' walls are taken to scatter every phonon. The conductivity in grains includes 0.25 W/(m K) of tunnelling, which was calculated again with the walls' scattering added to the modes' widths. The values by axis within one grain include tunnelling.", "By the fitted force constants, the lowest optical mode at Γ is 181 cm⁻¹, moving the atoms mostly perpendicular to c, with 43% of its kinetic energy on In, 35% on O and 19% on Fe; and the lowest mode of the waves that double the cell, at q = (0, 1/2, 1), is 110 cm⁻¹, moving the atoms mostly perpendicular to c, with 66% of its kinetic energy on In and 22% on Fe. A mode can be low because its atoms are heavy, so these shares needn't show which atom is held most loosely.", "A separate calculation of its harmonic spectrum, by frozen waves, found no imaginary mode at its own wavevectors."]}, "run_times": {"this_property": ["Drawing of randomly displaced supercells: 2 s on 4 vCPUs (AMD EPYC).", "r²SCAN+U single point, 74 runs (spin-polarised): from 7 s (80 atoms, 4 k-points) to 49 s (100 atoms, 12 k-points) on 16 vCPUs (AMD EPYC), summing to 25 min.", "PBEsol+U single point (20 atoms, 48 k-points, spin-polarised): 15 s on 4 vCPUs (AMD EPYC).", "PBEsol+U single point (20 atoms, 216 k-points, spin-polarised): 17 s on 16 vCPUs (AMD EPYC).", "PBEsol+U relaxation (20 atoms, 48 k-points, spin-polarised, 5 steps): 13 s on 16 vCPUs (AMD EPYC).", "PBEsol+U single point with band energies, 3 runs (20 atoms, 216 k-points, spin-polarised): from 15 s (bands at 17 k-points) to 38 s (bands at 196 k-points) on 16 vCPUs (AMD EPYC), summing to 77 s.", "PBEsol+U DFPT permittivity and Born charges with their ground state (20 atoms, 72 k-points, further k-points of its own for the field's response, spin-polarised): 33 s on 16 vCPUs (AMD EPYC).", "phono3py and FourPhonon, phonon Boltzmann transport with three-phonon scattering and randomly sampled four-phonon processes, after a fit of force constants to given forces (10 atoms, 1,089 three-phonon q-points): 5.0 min on 16 vCPUs (AMD EPYC).", "Together these used 8.6 vCPU-hours."]}}